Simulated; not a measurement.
{"material": "amorphous AlN", "defect": "Nb in place of Al", "method": "These results are calculated by density functional theory, in the hybrid HSE06 unless a key names another functional. The film is modelled by 6 periodic cells, with no surface, which were chosen from 12 for a low energy and a wide gap. First the learned potential PET-MAD-S 1.6 quenched them from the melt at about 100 K/ps, with springs to keep hot anions from pairing. r²SCAN then aged each by keeping whichever of over 100 local disturbances lowered it, and r²SCAN+rVV10 relaxed it to zero stress. Plain r²SCAN then relaxed its atoms once more. Each site is a random Al atom of a cell. The film only relaxes about the defect, and isn't melted or annealed with it, so an impurity that was there during growth may be bonded otherwise. Our plane-wave PAW DFT code relaxed each charge at fixed volume and spin, first in r²SCAN (500 eV) from distorted starts and from the neighbouring charges' structures, and then in HSE06 (450 eV) from the best of those, at the k-point (¼, ¼, ¼), with Γ too for the band edges. Spin–orbit coupling and zero-point motion are left out. Charged cells have Kumagai and Oba's correction, and vertical levels that of Gake et al., both in our own code, with the film's dielectric constants from perturbation theory in r²SCAN, at Γ in one to three of its cells.", "known_error": "In our tests, mostly on vacancies, H and main-group guests in oxides and nitrides, a site's thermodynamic level in HSE06 moved by 0.05 eV in VASP at the same structures (root mean square), by 0.2 in a cell four times as large, and by 0.2 with 60% more starts, which moved a mean of six sites by 0.1. Most hardly moved, and a few by 1 eV or more. Those starts moved HSE06's vertical levels by 0.4 eV, and formation energies in both HSE06 and r²SCAN by 0.2, apart from two sites in Si₃N₄. Where we compared them, HSE06's gaps of such cells lay from about 1.5 eV under measured ones (SiO₂ and AlN) to about 1 over (Nb₂O₅), so whether a level near an edge is in a real film's gap isn't settled.", "check_against_measurements": "We found no measured level of an identified defect in an amorphous nitride. In HSE06, eleven vertical levels in amorphous oxides were 0.9 eV from measured absorption, photoemission and detrapping energies (root mean square), which misses our bar of 0.6, though an absorption also has the attraction that these leave out. The error in a change was 1.2 eV, against 2.1 for predicting none. HSE06's thermodynamic levels in two silicate glasses failed against redox potentials in melts: under 80% of pairs were in order, and changes were worse than predicting none. A melt compensates each charge and these cells don't, and the errors follow the defect's charge, by about 1 eV for each unit.", "definitions": "A level is the Fermi level at which two relaxed charges are equal in energy, whatever barrier lies between them. A vertical level keeps the atoms of its first charge, and has no attraction between electron and hole. Each method's edges are its own highest filled and lowest empty levels of the same cell with nothing added. They can be tail states, and they and the film's own traps can lie on the miscoordinated atoms that a fast quench leaves. U is the level at which a charge gains an electron less that at which it loses one. It is given only at sites where every carrier is on or beside the defect, and the spin on the Nb changes in both steps with no bond between anions made or broken, so its mean needn't be the difference of the mean levels. A carrier counts as spread if under about half of it lies in a sphere of 15 atoms' volume. So small a cell can't hold a shallow, hydrogen-like state. A state with no unpaired electron is spin-restricted. Each method has its own state of each charge, which is the lowest that it found, except that one with a spread carrier has to be 0.7 eV lower to count, and one with a carrier trapped elsewhere 0.5 eV. Charges that weren't tried can be lower, as the film itself can trap further carriers. A bond is any contact within 0.45 Å of the covalent radii's sum that no third atom bridges at over 80°. Formation energies have the Fermi level at the method's own valence edge, and exchange atoms with bcc Nb and fcc Al. They leave out what the glass itself gained, where undoing the defect shows a gain. If the Nb held all the change, its formal valence would be the charge plus 3. An atom's spin or share is that in its Voronoi cell.", "charges_tried": ["+2", "+1", "0", "−1"], "site": "5 of 6", "place_angstrom": [2.81, 4.69, 3.76], "bonds_of_the_Al_that_was_there_in_r2scan": "N at 1.89, N at 1.91, N at 1.92, N at 1.96 Å", "the_host_cells_atoms_by_number_of_bonds_in_r2scan": {"Al": {"3": 2, "4": 50, "5": 2}, "N": {"3": 3, "4": 48, "5": 3}}, "structure_before_relaxing_made_from_the_r2scan_host": {"lattice_angstrom": [[10.479, -0.015, 0.032], [-0.015, 10.631, 0.062], [0.032, 0.062, 10.522]], "positions_angstrom": {"Al1": [3.15, 1.69, 5.89], "Al2": [1.75, 6.84, 5.74], "Al3": [10.29, 4.78, 3.6], "Al4": [6.52, 10.63, 10.24], "Al5": [8.08, 7.09, 2.48], "Al6": [2.25, 2.77, 8.8], "Al7": [0.48, 4.71, 6.62], "Al8": [5.97, 8.87, 3.47], "Al9": [9.98, 8.97, 7.02], "Al10": [8.47, 1.55, 9.95], "Al11": [3.83, 9.45, 5.52], "Al12": [2.97, 8.74, 2.9], "Al13": [4.85, 1.46, 7.86], "Al14": [4.55, 6.6, 1.9], "Al15": [8.0, 0.51, 7.07], "Al16": [7.97, 5.59, 5.41], "Al17": [8.32, 9.63, 1.28], "Al18": [0.63, 9.84, 2.33], "Al19": [9.01, 6.24, 8.34], "Al20": [2.17, 10.35, 8.19], "Al21": [5.87, 0.84, 5.16], "Al22": [10.29, 8.22, 10.36], "Al23": [1.4, 5.69, 9.27], "Al24": [7.61, 2.98, 6.95], "Al25": [4.69, 9.55, 8.3], "Al26": [9.5, 5.53, 0.59], "Al27": [3.67, 4.59, 6.86], "Al28": [9.61, 3.19, 1.52], "Al29": [6.46, 1.45, 2.33], "Al30": [1.29, 6.65, 1.68], "Al31": [5.45, 3.51, 4.5], "Al32": [6.77, 8.62, 6.18], "Al33": [7.8, 8.93, 8.92], "Al34": [0.27, 1.67, 6.6], "Al35": [8.44, 10.18, 4.32], "Al36": [1.11, 10.14, 5.19], "Al37": [10.3, 7.6, 4.13], "Al38": [8.29, 2.49, 4.54], "Al39": [2.15, 4.25, 1.29], "Al40": [4.29, 5.2, 9.83], "Al41": [3.2, 1.28, 3.08], "Al42": [3.3, 7.14, 7.7], "Al43": [6.4, 7.1, 0.09], "Al44": [0.46, 1.57, 3.57], "Al45": [6.67, 4.56, 1.71], "Al46": [0.76, 0.87, 0.32], "Al47": [4.6, 3.0, 1.59], "Al48": [9.87, 3.48, 9.01], "Al49": [4.78, 6.69, 4.98], "Al50": [6.12, 6.61, 7.74], "Al51": [3.08, 8.1, 10.41], "Al52": [7.17, 4.3, 9.81], "Al53": [3.65, 0.27, 0.32], "N54": [0.52, 8.19, 5.66], "N55": [8.35, 9.56, 6.15], "N56": [5.46, 4.02, 0.19], "N57": [6.38, 1.46, 6.85], "N58": [1.44, 0.96, 2.08], "N59": [7.03, 8.83, 0.12], "N60": [2.55, 4.32, 9.96], "N61": [4.51, 6.86, 0.05], "N62": [4.45, 1.88, 4.63], "N63": [1.21, 5.18, 4.79], "N64": [0.7, 3.12, 7.72], "N65": [4.61, 1.12, 1.71], "N66": [10.1, 2.3, 10.51], "N67": [3.46, 7.63, 5.92], "N68": [1.12, 8.05, 2.85], "N69": [10.17, 9.85, 0.72], "N70": [7.52, 0.82, 0.94], "N71": [9.23, 7.23, 1.07], "N72": [8.23, 4.23, 0.87], "N73": [10.2, 10.42, 3.93], "N74": [2.76, 10.07, 4.18], "N75": [8.03, 3.07, 8.78], "N76": [2.99, 3.21, 2.56], "N77": [7.16, 3.85, 5.32], "N78": [7.3, 1.01, 3.95], "N79": [6.04, 3.28, 2.76], "N80": [4.96, 0.36, 9.4], "N81": [1.91, 5.82, 7.39], "N82": [6.17, 8.52, 7.93], "N83": [3.09, 8.7, 8.66], "N84": [1.46, 1.66, 5.15], "N85": [6.47, 6.35, 1.88], "N86": [8.98, 1.88, 6.21], "N87": [9.02, 6.21, 3.88], "N88": [6.53, 6.78, 5.82], "N89": [3.71, 0.08, 6.93], "N90": [3.1, 9.31, 1.16], "N91": [3.58, 2.82, 7.44], "N92": [2.9, 5.79, 2.19], "N93": [2.22, 0.99, 9.6], "N94": [9.24, 5.37, 6.74], "N95": [5.63, 9.62, 5.1], "N96": [1.43, 7.2, 10.4], "N97": [7.24, 6.08, 9.14], "N98": [9.44, 8.08, 8.59], "N99": [7.76, 8.91, 3.01], "N100": [4.2, 4.88, 5.02], "N101": [8.02, 0.14, 8.86], "N102": [0.66, 10.47, 7.12], "N103": [4.56, 7.74, 3.34], "N104": [0.38, 4.84, 1.72], "N105": [4.53, 5.74, 8.02], "N106": [10.12, 5.24, 9.42], "N107": [9.69, 2.97, 3.39], "Nb108": [2.81, 4.69, 3.76]}}, "gap_in_hse06_ev": 3.39, "gap_in_r2scan_ev": 2.66, "levels": [{"charges": "+2/+1", "above_valence_edge_in_hse06_ev": 1.91, "below_conduction_edge_in_hse06_ev": 1.48, "above_valence_edge_in_r2scan_ev": 1.42}, {"charges": "+1/0", "above_valence_edge_in_hse06_ev": 2.49, "below_conduction_edge_in_hse06_ev": 0.9, "above_valence_edge_in_r2scan_ev": 1.93}, {"charges": "0/−1", "above_valence_edge_in_hse06_ev": 3.42, "below_conduction_edge_in_hse06_ev": -0.03, "above_valence_edge_in_r2scan_ev": 2.81, "notes_on_hse06": ["Here it lies above the conduction edge, so charge −1 is at best metastable."]}], "vertical_levels": [{"from_charge": "+2", "to_charge": "+1", "above_valence_edge_in_hse06_ev": 2.95, "below_conduction_edge_in_hse06_ev": 0.44}, {"from_charge": "+1", "to_charge": "+2", "above_valence_edge_in_hse06_ev": 0.73, "below_conduction_edge_in_hse06_ev": 2.66}, {"from_charge": "+1", "to_charge": "0", "above_valence_edge_in_hse06_ev": 3.15, "below_conduction_edge_in_hse06_ev": 0.24}, {"from_charge": "0", "to_charge": "+1", "above_valence_edge_in_hse06_ev": 1.83, "below_conduction_edge_in_hse06_ev": 1.56}], "u_by_charge_in_hse06_ev": {"+1": 0.58, "0": 0.93}, "states_in_hse06": [{"charge": "+2", "unpaired_electrons": 0, "lowest_of_the_charges_tried_at_fermi_levels": "below 1.91 eV", "formation_energy_in_r2scan_ev": -0.61, "correction_included_in_hse06_ev": 1.01, "bonds_of_the_added_Nb": "N at 1.81, N at 1.92, N at 2.00, N at 2.10 Å", "unpaired_electrons_tried_in_either_method": [0], "starts": {"HSE06": 1, "r²SCAN": 9}, "largest_force_ev_per_angstrom": 0.023, "relaxed_positions_of_atoms_that_moved_over_0.15_angstrom": {"Al3": [10.12, 4.6, 3.46], "Al10": [8.43, 1.6, 9.73], "Al14": [4.68, 6.68, 1.96], "Al17": [8.54, 9.08, 1.27], "Al18": [0.8, 9.69, 2.19], "Al22": [10.38, 8.08, 10.3], "Al26": [9.56, 5.41, 0.7], "Al28": [8.89, 2.6, 1.44], "Al30": [1.44, 6.49, 1.7], "Al34": [0.3, 1.71, 6.46], "Al36": [1.06, 9.92, 5.07], "Al37": [10.45, 7.18, 4.16], "Al39": [1.65, 3.35, 1.19], "Al46": [0.66, 0.8, 0.19], "N58": [1.42, 1.38, 1.85], "N60": [2.49, 4.14, 10.04], "N63": [1.02, 5.32, 4.77], "N70": [7.53, 1.25, 0.88], "N73": [10.32, 10.44, 3.77], "N84": [1.51, 2.0, 5.0], "N87": [8.97, 6.04, 3.87], "N90": [2.81, 9.4, 1.23], "N92": [3.07, 5.94, 2.51], "N102": [0.72, 10.48, 6.94], "N104": [0.54, 4.83, 1.81], "N107": [9.53, 2.83, 3.25]}}, {"charge": "+1", "unpaired_electrons": 1, "carriers": "on or beside the defect", "lowest_of_the_charges_tried_at_fermi_levels": "above 1.91 eV and below 2.49 eV", "formation_energy_in_r2scan_ev": 0.81, "correction_included_in_hse06_ev": 0.35, "bonds_of_the_added_Nb": "N at 1.97, N at 2.08, N at 2.10, N at 2.14, N at 2.72 Å", "atoms_with_most_spin": [{"atom": "Nb108", "spin": 0.79}], "other_minima": [{"uncorrected_energy_over_this_in_hse06_ev": 0.14, "unpaired_electrons": 1}], "unpaired_electrons_tried_in_either_method": [1], "starts": {"HSE06": 2, "r²SCAN": 14}, "largest_force_ev_per_angstrom": 0.029, "relaxed_positions_of_atoms_that_moved_over_0.15_angstrom": {"Al3": [10.12, 4.64, 3.42], "Al4": [6.58, 10.74, 10.35], "Al10": [8.48, 1.57, 9.74], "Al17": [8.48, 9.1, 1.26], "Al28": [8.93, 2.63, 1.43], "Al34": [0.32, 1.74, 6.47], "Al36": [1.05, 9.88, 5.11], "Al37": [10.45, 7.17, 4.19], "N63": [1.01, 5.37, 4.75], "N70": [7.55, 1.25, 0.89], "N76": [2.92, 3.09, 2.36], "N84": [1.53, 2.13, 5.02], "N87": [8.95, 6.07, 3.86], "N92": [2.99, 5.67, 2.21], "N102": [0.73, 10.51, 6.95], "N104": [0.47, 5.0, 1.78], "N107": [9.57, 2.85, 3.23], "Nb108": [2.6, 4.35, 3.84]}}, {"charge": "0", "unpaired_electrons": 2, "carriers": "on or beside the defect", "lowest_of_the_charges_tried_at_fermi_levels": "above 2.49 eV", "formation_energy_in_r2scan_ev": 2.74, "bonds_of_the_added_Nb": "N at 2.05, N at 2.11, N at 2.17, N at 2.24, N at 2.73 Å", "atoms_with_most_spin": [{"atom": "Nb108", "spin": 1.48}], "other_minima": [{"uncorrected_energy_over_this_in_hse06_ev": 0.31, "unpaired_electrons": 0}], "unpaired_electrons_tried_in_either_method": [0, 2], "starts": {"HSE06": 3, "r²SCAN": 20}, "largest_force_ev_per_angstrom": 0.041, "relaxed_positions_of_atoms_that_moved_over_0.15_angstrom": {"Al3": [10.13, 4.64, 3.44], "Al4": [6.58, 10.75, 10.36], "Al10": [8.48, 1.58, 9.75], "Al17": [8.48, 9.1, 1.26], "Al28": [8.94, 2.64, 1.43], "Al30": [1.46, 6.62, 1.74], "Al36": [1.05, 9.88, 5.12], "Al37": [10.45, 7.14, 4.21], "N63": [0.91, 5.41, 4.8], "N70": [7.56, 1.25, 0.89], "N76": [2.95, 3.05, 2.35], "N84": [1.51, 2.1, 5.03], "N87": [8.93, 6.06, 3.86], "N92": [3.03, 5.67, 2.14], "N102": [0.72, 10.51, 6.97], "N104": [0.49, 4.99, 1.8], "N107": [9.57, 2.84, 3.23], "Nb108": [2.59, 4.35, 3.9]}}, {"charge": "−1", "unpaired_electrons": 1, "carriers": "on or beside the defect", "formation_energy_in_r2scan_ev": 5.55, "correction_included_in_hse06_ev": -0.03, "bonds_of_the_added_Nb": "N at 2.05, N at 2.20, N at 2.25, N at 2.37, N at 2.61, N at 2.78 Å", "atoms_with_most_spin": [{"atom": "Nb108", "spin": 0.83}], "other_minima": [{"uncorrected_energy_over_this_in_hse06_ev": -0.43, "unpaired_electrons": 3, "carriers": "some trapped elsewhere in the film"}, {"uncorrected_energy_over_this_in_hse06_ev": -0.42, "unpaired_electrons": 1, "carriers": "some trapped elsewhere in the film"}], "unpaired_electrons_tried_in_either_method": [1, 3], "starts": {"HSE06": 5, "r²SCAN": 22}, "largest_force_ev_per_angstrom": 0.049, "relaxed_positions_of_atoms_that_moved_over_0.15_angstrom": {"Al1": [3.17, 1.87, 5.95], "Al27": [3.75, 4.48, 6.71], "Al36": [1.06, 9.93, 5.13], "Al37": [10.45, 7.23, 4.23], "N63": [1.01, 5.47, 4.83], "N76": [3.04, 3.06, 2.41], "N81": [1.75, 6.05, 7.51], "N84": [1.52, 2.11, 5.04], "N91": [3.69, 2.8, 7.57], "N100": [4.42, 4.95, 4.99], "N102": [0.73, 10.54, 6.98], "Nb108": [2.6, 4.03, 4.17]}}]}